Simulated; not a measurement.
{"material": "amorphous Ba₀.₇Sc₀.₃O₁.₁₅ on GaAs", "family": "amorphous insulators on silicon, germanium and other cubic channels", "design": {"channel": "GaAs", "host": "Ba", "guest": "Sc", "share": 0.3, "nitrogen": 0}, "what": "one periodic stack of amorphous Ba₀.₇Sc₀.₃O₁.₁₅ and GaAs(001), with two interfaces", "formula": "Ba38Ga48Sc16As40O74", "method": "A stack is periodic, with two abrupt interfaces on GaAs(001), and has no native oxide, interlayer, hydrogen or fixed charge. Both of the channel's faces end in Ga. The insulator has just enough extra anions to take the electrons of the faces' cut bonds. The insulator was melted and quenched between the faces by the learned potential PET-MAD, with every mass set to 25 u, under restraints that keep the channel whole, its back bonds free of anions, the anions apart and the film unpolarised. Then r²SCAN relaxed it for up to about eight steps at one k-point, with the channel's inner planes held, and lined up the two sides by the potentials at their atoms. The insulator's edges are medians over 6 cells of the glass alone, which PET-MAD quenched and r²SCAN relaxed. They are from PBE0 with 1/ε∞ of exact exchange, in one snapshot of PET-MAD's zero-point and 300 K vibrations. The channel's edges are HSE06's at r²SCAN's lattice, with the valence edge raised as spin–orbit coupling raises r²SCAN's. The code is our DFT code, but for the channel's lattice and spin–orbit shift and the glass's ε∞, which are VASP's.", "check_against_measurements": {"summary": "This method failed its check, against internal photoemission from one group on 12 channels and photoemission from seven groups on silicon. Between channels, a change in the insulator's conduction edge over the channel's valence edge was 0.68 eV off (root mean square), where 0.5 was allowed and predicting no change gives 0.70. A change of insulator was 0.69 eV off for electrons, against 0.64, and 0.87 for holes, against 0.92. Without silica, both were about twice as far off as predicting no change. Against internal photoemission, the conduction edges of insulators other than silica lay 0.5 eV too low on silicon, on average, and 0.5 eV too high on germanium. Barriers for holes were 0.7 eV too high on average, and Al₂O₃'s and HfO₂'s on silicon 0.9 to 2.3 eV too high. Nine of the alloy channels weren't compared, SiGe among them. The channel's gap, which the barrier for electrons subtracts, is unchecked, as are the density, the permittivity and the bonds.", "properties": {}}, "caveats": ["The potential feels no long-range field, and it sets where the ions near the interface end up, and so the interface's dipole. Melting eight pairs again in r²SCAN moved their mean barriers by up to 0.7 eV, and the standard errors leave that out.", "A stack has a gap if r²SCAN gives it over 0.3 eV at its one k-point. The others are averaged in, and the mean is unsound if they are the majority.", "By our own rule, a cell is partly crystallised if its cations' strongest Bragg peak is over half a perfect crystal's. Glassy ones have 0.15 to 0.4 of it, and some lie between.", "The hybrid's gaps of these glasses can miss those of real films by about 2 eV either way. Silica's is 9.9 eV against a measured 8.9 (Afanas'ev and Stesmans, 2000)."], "this_stack": {"electron_barrier_ev": 1.363, "hole_barrier_ev": 1.866, "r2scan_gap_at_one_k_point_ev": 1.731}, "mean_of_all_stacks": {"electron_barrier_ev": 1.27, "hole_barrier_ev": 1.96, "percent_with_a_gap": 90.0}, "partly_crystallised": false, "strongest_bragg_peak_of_the_cations": 0.282, "mean_atom_of_the_channel_faces": {"bonds_to_insulator_anions": 2.0, "bonds_to_insulator_cations": 0.0, "bonds_along_the_face": 0.0, "share_with_under_four_bonds": 0.0}, "largest_force_left_ev_angstrom": 0.137, "quench_ps": 13.8, "structure_from_learned_potential": {"lattice_angstrom": [[11.336, 0.0, 0.0], [0.0, 11.336, 0.0], [0.0, 0.0, 38.733]], "sites_fractional": [["Ga", 0.9761, 0.002, 0.3696], ["Ga", 0.2599, 0.2719, 0.3644], ["Ga", 0.9878, 0.467, 0.369], ["Ga", 0.2542, 0.7606, 0.3651], ["Ga", 0.479, 0.982, 0.366], ["Ga", 0.7592, 0.2592, 0.3697], ["Ga", 0.4818, 0.4838, 0.3684], ["Ga", 0.7707, 0.7703, 0.3685], ["As", 0.1231, 0.3767, 0.3279], ["As", 0.3737, 0.1268, 0.3307], ["As", 0.1178, 0.8837, 0.3321], ["As", 0.374, 0.624, 0.3304], ["As", 0.6273, 0.3782, 0.3322], ["As", 0.8652, 0.1254, 0.3299], ["As", 0.6263, 0.8735, 0.3309], ["As", 0.8781, 0.6202, 0.334], ["Ga", 0.9969, 0.247, 0.2928], ["Ga", 0.2481, 0.0, 0.2937], ["Ga", 0.0004, 0.7506, 0.2946], ["Ga", 0.2513, 0.5027, 0.2923], ["Ga", 0.5027, 0.2518, 0.294], ["Ga", 0.747, 0.9981, 0.2926], ["Ga", 0.5001, 0.748, 0.2934], ["Ga", 0.75, 0.5011, 0.294], ["As", 0.125, 0.125, 0.2561], ["As", 0.375, 0.375, 0.2561], ["As", 0.125, 0.625, 0.2561], ["As", 0.375, 0.875, 0.2561], ["As", 0.625, 0.125, 0.2561], ["As", 0.875, 0.375, 0.2561], ["As", 0.625, 0.625, 0.2561], ["As", 0.875, 0.875, 0.2561], ["Ga", 0.0, 0.0, 0.2195], ["Ga", 0.25, 0.25, 0.2195], ["Ga", 0.0, 0.5, 0.2195], ["Ga", 0.25, 0.75, 0.2195], ["Ga", 0.5, 0.0, 0.2195], ["Ga", 0.75, 0.25, 0.2195], ["Ga", 0.5, 0.5, 0.2195], ["Ga", 0.75, 0.75, 0.2195], ["As", 0.125, 0.375, 0.1829], ["As", 0.375, 0.125, 0.1829], ["As", 0.125, 0.875, 0.1829], ["As", 0.375, 0.625, 0.1829], ["As", 0.625, 0.375, 0.1829], ["As", 0.875, 0.125, 0.1829], ["As", 0.625, 0.875, 0.1829], ["As", 0.875, 0.625, 0.1829], ["Ga", 0.0, 0.25, 0.1463], ["Ga", 0.25, 0.0, 0.1463], ["Ga", 0.0, 0.75, 0.1463], ["Ga", 0.25, 0.5, 0.1463], ["Ga", 0.5, 0.25, 0.1463], ["Ga", 0.75, 0.0, 0.1463], ["Ga", 0.5, 0.75, 0.1463], ["Ga", 0.75, 0.5, 0.1463], ["As", 0.125, 0.125, 0.1098], ["As", 0.375, 0.375, 0.1098], ["As", 0.125, 0.625, 0.1098], ["As", 0.375, 0.875, 0.1098], ["As", 0.625, 0.125, 0.1098], ["As", 0.875, 0.375, 0.1098], ["As", 0.625, 0.625, 0.1098], ["As", 0.875, 0.875, 0.1098], ["Ga", 0.0012, 0.9976, 0.0717], ["Ga", 0.2467, 0.2547, 0.0738], ["Ga", 0.9994, 0.4992, 0.0709], ["Ga", 0.2495, 0.7524, 0.0734], ["Ga", 0.4954, 0.0006, 0.0735], ["Ga", 0.755, 0.2491, 0.0752], ["Ga", 0.4961, 0.5025, 0.073], ["Ga", 0.7549, 0.7481, 0.075], ["As", 0.1306, 0.3737, 0.0324], ["As", 0.3647, 0.1283, 0.0375], ["As", 0.13, 0.8714, 0.0334], ["As", 0.3658, 0.6279, 0.0351], ["As", 0.6354, 0.3785, 0.0407], ["As", 0.8801, 0.1343, 0.0363], ["As", 0.6298, 0.8726, 0.0403], ["As", 0.8747, 0.6331, 0.0349], ["Ga", 0.02, 0.2339, 0.9954], ["Ga", 0.227, 0.0239, 0.9974], ["Ga", 0.0184, 0.735, 0.9954], ["Ga", 0.2304, 0.5219, 0.9941], ["Ga", 0.5149, 0.2455, 0.0088], ["Ga", 0.7335, 0.021, 0.006], ["Ga", 0.5222, 0.7322, 0.0046], ["Ga", 0.7296, 0.5188, 0.0016], ["Ba", 0.4899, 0.7587, 0.4208], ["O", 0.3348, 0.1495, 0.5688], ["Sc", 0.5439, 0.7039, 0.8697], ["Sc", 0.8376, 0.7713, 0.764], ["Sc", 0.026, 0.2626, 0.4199], ["O", 0.0595, 0.5828, 0.8155], ["O", 0.032, 0.4851, 0.4147], ["O", 0.0105, 0.7654, 0.7519], ["O", 0.5221, 0.833, 0.7484], ["O", 0.4624, 0.1585, 0.6382], ["Sc", 0.9711, 0.4815, 0.9475], ["O", 0.995, 0.0814, 0.4121], ["Ba", 0.6659, 0.8056, 0.6072], ["O", 0.6029, 0.1134, 0.9916], ["O", 0.1119, 0.8663, 0.4651], ["Ba", 0.8592, 0.5688, 0.8449], ["Ba", 0.7615, 0.7514, 0.5159], ["Ba", 0.0066, 0.7659, 0.6815], ["O", 0.15, 0.5961, 0.4937], ["Ba", 0.9723, 0.2668, 0.8811], ["O", 0.4435, 0.3323, 0.6999], ["O", 0.1579, 0.2633, 0.6558], ["O", 0.2319, 0.9856, 0.63], ["O", 0.8446, 0.6232, 0.6401], ["Sc", 0.4837, 0.4908, 0.9429], ["Ba", 0.5619, 0.3124, 0.8473], ["O", 0.3252, 0.0039, 0.9599], ["Ba", 0.5002, 0.5436, 0.4981], ["O", 0.7791, 0.8564, 0.7216], ["Sc", 0.5039, 0.5312, 0.5853], ["O", 0.5063, 0.378, 0.905], ["O", 0.2278, 0.7083, 0.6967], ["Ba", 0.9534, 0.3511, 0.6308], ["Ba", 0.7399, 0.0038, 0.4248], ["O", 0.3975, 0.3775, 0.4732], ["O", 0.5183, 0.0071, 0.4112], ["Ba", 0.3365, 0.7625, 0.6437], ["O", 0.5606, 0.7796, 0.6666], ["O", 0.7204, 0.7273, 0.4112], ["O", 0.5186, 0.5345, 0.4121], ["Ba", 0.2748, 0.261, 0.5111], ["O", 0.7845, 0.9785, 0.9631], ["O", 0.0899, 0.7279, 0.6152], ["O", 0.5982, 0.6018, 0.9847], ["Ba", 0.668, 0.0456, 0.7726], ["O", 0.0911, 0.5973, 0.9777], ["O", 0.5392, 0.0665, 0.9164], ["Ba", 1.0, 0.0199, 0.7566], ["O", 0.9875, 0.4881, 0.8995], ["O", 0.7707, 0.3146, 0.8717], ["O", 0.8791, 0.785, 0.5718], ["Ba", 0.4754, 0.2317, 0.4299], ["O", 0.312, 0.5101, 0.9536], ["Ba", 0.6941, 0.2585, 0.933], ["O", 0.5064, 0.9485, 0.5868], ["O", 0.491, 0.325, 0.9693], ["Ba", 0.6417, 0.2019, 0.5927], ["O", 0.2754, 0.6675, 0.7805], ["Ba", 0.4181, 0.94, 0.5223], ["Ba", 0.3354, 0.3291, 0.614], ["Ba", 0.3258, 0.7685, 0.9318], ["O", 0.3761, 0.1615, 0.8661], ["O", 0.7992, 0.4999, 0.959], ["Sc", 0.6104, 0.8748, 0.7059], ["O", 0.8025, 0.9413, 0.4835], ["Ba", 0.9895, 0.0351, 0.4851], ["Sc", 0.1749, 0.091, 0.6699], ["Ba", 0.2431, 0.0044, 0.4256], ["O", 0.5988, 0.4092, 0.6093], ["O", 0.1962, 0.2393, 0.4076], ["O", 0.8508, 0.1674, 0.7551], ["O", 0.2162, 0.7063, 0.4079], ["Ba", 0.8118, 0.1272, 0.684], ["O", 0.0241, 0.2643, 0.4697], ["Ba", 0.7333, 0.7409, 0.9416], ["Sc", 0.2165, 0.7562, 0.491], ["Ba", 0.2611, 0.6199, 0.8402], ["O", 0.7164, 0.7411, 0.8761], ["O", 0.8254, 0.1776, 0.6204], ["O", 0.8217, 0.3581, 0.6866], ["Sc", 0.5029, 0.0023, 0.9607], ["O", 0.0842, 0.484, 0.7379], ["Sc", 0.4546, 0.1637, 0.6903], ["Ba", 0.5315, 0.6281, 0.7717], ["O", 0.09, 0.0934, 0.9783], ["Ba", 0.9708, 0.4624, 0.5039], ["O", 0.3746, 0.3698, 0.3818], ["O", 0.4252, 0.8405, 0.8734], ["Ba", 0.2575, 0.4928, 0.431], ["O", 0.4997, 0.6406, 0.9153], ["O", 0.5876, 0.6615, 0.5616], ["O", 0.7657, 0.6178, 0.7791], ["Ba", 0.883, 0.3942, 0.7458], ["O", 0.0032, 0.5038, 0.5743], ["O", 0.3605, 0.8766, 0.378], ["Ba", 0.2118, 0.6001, 0.5646], ["O", 0.3393, 0.0859, 0.4788], ["O", 0.8342, 0.9061, 0.7969], ["Ba", 0.2494, 0.4556, 0.6961], ["Ba", 0.2988, 0.855, 0.7378], ["O", 0.4959, 0.5897, 0.8341], ["O", 0.975, 0.8144, 0.9563], ["Ba", 0.6683, 0.4992, 0.6648], ["Ba", 0.077, 0.9142, 0.5822], ["O", 0.9763, 0.3054, 0.955], ["Sc", 0.107, 0.623, 0.7674], ["O", 0.8865, 0.8762, 0.3851], ["O", 0.5937, 0.0572, 0.7054], ["O", 0.392, 0.7476, 0.4815], ["Sc", 0.9547, 0.9901, 0.9492], ["O", 0.5122, 0.8287, 0.9659], ["O", 0.9393, 0.0508, 0.9039], ["O", 0.8947, 0.3393, 0.3849], ["O", 0.6954, 0.2325, 0.4119], ["O", 0.3954, 0.4564, 0.552], ["Ba", 0.7428, 0.4995, 0.423], ["Ba", 0.998, 0.7222, 0.4266], ["Sc", 0.4735, 0.0219, 0.8686], ["Sc", 0.3813, 0.0459, 0.6061], ["O", 0.3741, 0.5617, 0.6198], ["O", 0.7919, 0.5624, 0.4827], ["O", 0.6056, 0.0605, 0.8381], ["Ba", 0.3354, 0.2381, 0.9229], ["Ba", 0.7905, 0.9511, 0.8593], ["O", 0.306, 0.0751, 0.7041], ["Sc", 0.9412, 0.6485, 0.5986], ["O", 0.0347, 0.0145, 0.6918], ["O", 0.2212, 0.82, 0.5396]]}, "structure_after_r2scan": {"lattice_angstrom": [[11.336, 0.0, 0.0], [0.0, 11.336, 0.0], [0.0, 0.0, 38.733]], "sites_fractional": [["Ga", 0.9788, 0.9971, 0.3668], ["Ga", 0.2606, 0.2729, 0.3633], ["Ga", 0.9875, 0.473, 0.3676], ["Ga", 0.2568, 0.7617, 0.3641], ["Ga", 0.4807, 0.9829, 0.3645], ["Ga", 0.7639, 0.2595, 0.3679], ["Ga", 0.482, 0.4834, 0.3674], ["Ga", 0.77, 0.7683, 0.3666], ["As", 0.1239, 0.3792, 0.3272], ["As", 0.374, 0.1278, 0.3296], ["As", 0.1202, 0.8818, 0.3304], ["As", 0.3747, 0.6237, 0.3294], ["As", 0.6283, 0.3778, 0.3312], ["As", 0.8675, 0.1248, 0.3285], ["As", 0.626, 0.8736, 0.3295], ["As", 0.8763, 0.62, 0.3317], ["Ga", 0.9982, 0.2485, 0.2928], ["Ga", 0.2496, 0.0006, 0.2933], ["Ga", 0.9996, 0.7497, 0.2942], ["Ga", 0.2519, 0.5029, 0.2921], ["Ga", 0.5032, 0.2521, 0.2938], ["Ga", 0.7472, 0.9978, 0.2923], ["Ga", 0.5, 0.7481, 0.2932], ["Ga", 0.7496, 0.5007, 0.2934], ["As", 0.125, 0.125, 0.2561], ["As", 0.375, 0.375, 0.2561], ["As", 0.125, 0.625, 0.2561], ["As", 0.375, 0.875, 0.2561], ["As", 0.625, 0.125, 0.2561], ["As", 0.875, 0.375, 0.2561], ["As", 0.625, 0.625, 0.2561], ["As", 0.875, 0.875, 0.2561], ["Ga", 0.0, 0.0, 0.2195], ["Ga", 0.25, 0.25, 0.2195], ["Ga", 0.0, 0.5, 0.2195], ["Ga", 0.25, 0.75, 0.2195], ["Ga", 0.5, 0.0, 0.2195], ["Ga", 0.75, 0.25, 0.2195], ["Ga", 0.5, 0.5, 0.2195], ["Ga", 0.75, 0.75, 0.2195], ["As", 0.125, 0.375, 0.1829], ["As", 0.375, 0.125, 0.1829], ["As", 0.125, 0.875, 0.1829], ["As", 0.375, 0.625, 0.1829], ["As", 0.625, 0.375, 0.1829], ["As", 0.875, 0.125, 0.1829], ["As", 0.625, 0.875, 0.1829], ["As", 0.875, 0.625, 0.1829], ["Ga", 0.0, 0.25, 0.1463], ["Ga", 0.25, 0.0, 0.1463], ["Ga", 0.0, 0.75, 0.1463], ["Ga", 0.25, 0.5, 0.1463], ["Ga", 0.5, 0.25, 0.1463], ["Ga", 0.75, 0.0, 0.1463], ["Ga", 0.5, 0.75, 0.1463], ["Ga", 0.75, 0.5, 0.1463], ["As", 0.125, 0.125, 0.1098], ["As", 0.375, 0.375, 0.1098], ["As", 0.125, 0.625, 0.1098], ["As", 0.375, 0.875, 0.1098], ["As", 0.625, 0.125, 0.1098], ["As", 0.875, 0.375, 0.1098], ["As", 0.625, 0.625, 0.1098], ["As", 0.875, 0.875, 0.1098], ["Ga", 0.0011, 0.9967, 0.0715], ["Ga", 0.247, 0.2536, 0.0735], ["Ga", 0.0006, 0.4974, 0.0708], ["Ga", 0.25, 0.751, 0.0731], ["Ga", 0.4974, 0.9981, 0.0734], ["Ga", 0.7556, 0.2482, 0.075], ["Ga", 0.496, 0.5015, 0.0729], ["Ga", 0.7558, 0.7473, 0.0747], ["As", 0.1304, 0.3713, 0.0317], ["As", 0.3638, 0.123, 0.0377], ["As", 0.1269, 0.8669, 0.0333], ["As", 0.3642, 0.624, 0.0346], ["As", 0.6325, 0.3745, 0.0406], ["As", 0.8785, 0.132, 0.0356], ["As", 0.6308, 0.8703, 0.0393], ["As", 0.8732, 0.628, 0.0347], ["Ga", 0.0193, 0.2304, 0.9946], ["Ga", 0.2261, 0.0185, 0.9977], ["Ga", 0.0172, 0.7267, 0.9951], ["Ga", 0.2302, 0.5176, 0.9925], ["Ga", 0.512, 0.2403, 0.0086], ["Ga", 0.7333, 0.0184, 0.004], ["Ga", 0.5215, 0.7275, 0.0044], ["Ga", 0.7267, 0.5134, 0.0014], ["Ba", 0.4923, 0.7573, 0.4202], ["O", 0.3392, 0.1404, 0.5691], ["Sc", 0.5469, 0.7098, 0.8707], ["Sc", 0.8437, 0.7633, 0.7624], ["Sc", 0.0205, 0.2475, 0.4173], ["O", 0.0697, 0.6145, 0.8168], ["O", 0.0191, 0.51, 0.4124], ["O", 0.0163, 0.7614, 0.75], ["O", 0.5306, 0.8249, 0.7468], ["O", 0.4676, 0.1439, 0.6381], ["Sc", 0.9641, 0.477, 0.9465], ["O", 0.9971, 0.0714, 0.4098], ["Ba", 0.6663, 0.7932, 0.6065], ["O", 0.6005, 0.1093, 0.99], ["O", 0.1229, 0.8755, 0.4656], ["Ba", 0.873, 0.6095, 0.8438], ["Ba", 0.7631, 0.748, 0.5162], ["Ba", 0.0068, 0.7568, 0.6809], ["O", 0.1438, 0.5992, 0.4904], ["Ba", 0.9738, 0.2513, 0.8836], ["O", 0.4464, 0.3236, 0.6959], ["O", 0.1635, 0.2528, 0.6566], ["O", 0.2384, 0.9736, 0.6301], ["O", 0.8464, 0.6085, 0.6382], ["Sc", 0.4892, 0.4852, 0.9424], ["Ba", 0.5652, 0.2798, 0.8489], ["O", 0.3204, 0.9952, 0.9596], ["Ba", 0.5091, 0.5464, 0.496], ["O", 0.7853, 0.8438, 0.7193], ["Sc", 0.5092, 0.5187, 0.5823], ["O", 0.5161, 0.3703, 0.905], ["O", 0.2244, 0.6852, 0.6967], ["Ba", 0.9605, 0.3393, 0.6297], ["Ba", 0.7441, 0.0019, 0.4237], ["O", 0.3983, 0.3852, 0.4703], ["O", 0.5222, 0.0101, 0.4091], ["Ba", 0.3332, 0.7462, 0.6441], ["O", 0.5588, 0.7709, 0.6654], ["O", 0.722, 0.7276, 0.4095], ["O", 0.5257, 0.5361, 0.4097], ["Ba", 0.2922, 0.2684, 0.5132], ["O", 0.7877, 0.9834, 0.9607], ["O", 0.0941, 0.7131, 0.6142], ["O", 0.5964, 0.5971, 0.9842], ["Ba", 0.6666, 0.0267, 0.772], ["O", 0.0899, 0.5911, 0.9758], ["O", 0.5292, 0.0566, 0.9153], ["Ba", 0.0047, 0.0084, 0.7576], ["O", 0.9633, 0.481, 0.8981], ["O", 0.7657, 0.2233, 0.8748], ["O", 0.8817, 0.775, 0.5716], ["Ba", 0.4812, 0.2358, 0.4297], ["O", 0.3147, 0.5096, 0.9524], ["Ba", 0.6964, 0.2467, 0.9365], ["O", 0.5204, 0.9505, 0.5842], ["O", 0.486, 0.3205, 0.9695], ["Ba", 0.6474, 0.1807, 0.5929], ["O", 0.2864, 0.6637, 0.7776], ["Ba", 0.4177, 0.9424, 0.5226], ["Ba", 0.3479, 0.3225, 0.6175], ["Ba", 0.323, 0.7565, 0.9333], ["O", 0.3665, 0.1541, 0.8659], ["O", 0.7929, 0.4885, 0.9588], ["Sc", 0.6164, 0.8648, 0.7041], ["O", 0.8134, 0.9357, 0.4817], ["Ba", 0.9947, 0.0373, 0.4876], ["Sc", 0.1814, 0.0804, 0.67], ["Ba", 0.2536, 0.0068, 0.4266], ["O", 0.596, 0.3928, 0.6074], ["O", 0.1919, 0.2371, 0.4051], ["O", 0.8525, 0.1549, 0.7545], ["O", 0.2173, 0.7087, 0.4065], ["Ba", 0.8222, 0.1155, 0.684], ["O", 0.0164, 0.2594, 0.4668], ["Ba", 0.7329, 0.7419, 0.9423], ["Sc", 0.2187, 0.7567, 0.491], ["Ba", 0.2772, 0.6418, 0.8393], ["O", 0.7154, 0.7593, 0.8776], ["O", 0.8382, 0.1615, 0.6186], ["O", 0.8285, 0.3468, 0.6851], ["Sc", 0.4974, 0.9963, 0.9606], ["O", 0.0866, 0.4713, 0.7437], ["Sc", 0.4618, 0.1521, 0.6898], ["Ba", 0.5419, 0.6211, 0.7714], ["O", 0.091, 0.0902, 0.9781], ["Ba", 0.9676, 0.4586, 0.503], ["O", 0.3737, 0.3714, 0.3808], ["O", 0.4114, 0.8313, 0.8729], ["Ba", 0.2474, 0.4944, 0.4308], ["O", 0.5031, 0.6356, 0.9147], ["O", 0.5922, 0.6516, 0.559], ["O", 0.7778, 0.6082, 0.7775], ["Ba", 0.8829, 0.3838, 0.7456], ["O", 0.0058, 0.4941, 0.5713], ["O", 0.3635, 0.8773, 0.3763], ["Ba", 0.2162, 0.5907, 0.5634], ["O", 0.3573, 0.0953, 0.4776], ["O", 0.8353, 0.8932, 0.7968], ["Ba", 0.2457, 0.4391, 0.7002], ["Ba", 0.3067, 0.8428, 0.7352], ["O", 0.5053, 0.6033, 0.833], ["O", 0.9732, 0.8062, 0.9562], ["Ba", 0.6701, 0.4825, 0.663], ["Ba", 0.0788, 0.905, 0.5838], ["O", 0.9767, 0.3003, 0.9536], ["Sc", 0.1148, 0.6226, 0.7675], ["O", 0.8854, 0.8745, 0.3812], ["O", 0.6017, 0.046, 0.7041], ["O", 0.3928, 0.7494, 0.48], ["Sc", 0.962, 0.9825, 0.9497], ["O", 0.5106, 0.8234, 0.9656], ["O", 0.9619, 0.0343, 0.9036], ["O", 0.9018, 0.3384, 0.3821], ["O", 0.7044, 0.2306, 0.4102], ["O", 0.4019, 0.4462, 0.5484], ["Ba", 0.7491, 0.4999, 0.4221], ["Ba", 1.0, 0.7349, 0.4274], ["Sc", 0.4582, 0.0104, 0.8685], ["Sc", 0.387, 0.0346, 0.6058], ["O", 0.3786, 0.5572, 0.6149], ["O", 0.7805, 0.5558, 0.483], ["O", 0.5834, 0.0459, 0.8356], ["Ba", 0.3363, 0.2324, 0.9237], ["Ba", 0.7843, 0.9788, 0.8609], ["O", 0.3144, 0.0642, 0.7034], ["Sc", 0.9443, 0.6362, 0.5975], ["O", 0.043, 0.002, 0.6921], ["O", 0.2231, 0.8157, 0.5397]]}, "definitions": "The barrier for holes is the channel's valence edge less the insulator's, and that for electrons is the insulator's conduction edge less the channel's. By our own rule, the glass's valence edge passes over one filled level for every 20 anions, which in oxides usually puts it 0.2 to 0.7 eV under the highest, and with nitrogen can put it further. Its conduction edge passes over up to as many empty levels that are spread over fewer than ten atoms.", "run_times": ["r²SCAN and HSE06 on the channel's crystal in our DFT code (8 atoms): 46 s on 16 vCPUs (Intel Xeon).", "melt, quench and vibrations of the glass with PET-MAD, 6 runs (99 atoms): 1,649 to 1,700 s each on 4 vCPUs (AMD EPYC).", "r²SCAN relaxation of the glass in our DFT code, 6 runs (99 atoms): 242 to 866 s each on 16 vCPUs (AMD EPYC).", "levels of the glass in our DFT code, once with HSE06 and twice with dielectric-dependent PBE0, 6 runs (99 atoms): 362 to 1,234 s each on 16 vCPUs (AMD EPYC, Intel Xeon).", "melt and quench of the insulator on the channel with PET-MAD, 10 runs (216 atoms): 477 to 1,431 s each on 16 vCPUs (AMD EPYC, Intel Xeon).", "r²SCAN relaxation of the stack in our DFT code, 10 runs (216 atoms): 334 to 877 s each on 16 vCPUs (AMD EPYC, Intel Xeon)."]}